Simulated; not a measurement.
{"formula": "CaHClF2", "space_group": "P2_1/m", "property": "refractive index and optical absorption", "method": {"name": "r²SCAN by independent particles, moved to HSE06's gap, without excitons, local fields, phonons or spin–orbit coupling", "program": "dft", "known_error": "In our tests on 54 crystals with direct gaps over 1.2 eV, it missed the refractive index measured below the gap by 3% on average, while Abbe numbers were about a quarter too high, and absorption near the edge was often only half the measured."}, "notes": ["The onsets rest on HSE06's gap, which is too narrow in such halides, and leave out excitons, which lower a real edge and so take back part of that error. In our tests on five, that gap lay from 1.5 eV under the measured edge of absorption to 0.3 above it.", "The remaining notes are on the crystal's structure and ground state.", "The gap of a halide in r²SCAN is typically 25 to 35% too narrow, by our tests."], "values": {"refractive_index_at_long_wavelengths": 1.64, "electronic_permittivity": 2.68, "refractive_index_at_589_nm": 1.65, "refractive_index_at_589_nm_by_polarisation": {"along b": 1.62, "nearly perpendicular to the ab plane": 1.64, "at 4° from a": 1.69}, "birefringence_at_long_wavelengths": 0.063, "birefringence_at_589_nm": 0.066, "abbe_number": 60, "onset_of_direct_absorption_at_1_per_μm_eV": 7.75, "onset_above_band_gap_eV": 0.49, "onset_of_direct_absorption_at_10_per_μm_eV": 7.91, "direct_absorption_at_589_nm_per_μm": 0, "efficiency_of_an_ideal_solar_cell_0.5_μm_thick_by_direct_absorption_percent": 0.0}, "structure": {"cell": {"a": 5.048, "b": 3.915, "c": 6.799, "beta": 102.97}, "sites": [["Ca", "2e", 0.1664, 0.25, 0.2445], ["H", "2e", 0.3758, 0.25, 0.8667], ["Cl", "2e", 0.7307, 0.25, 0.4372], ["F", "2e", 0.1081, 0.25, 0.8899], ["F", "2e", 0.5769, 0.25, 0.8732]], "relaxed_in": "r²SCAN", "starting_structure": "a calculated one from the Alexandria database"}, "ground_state": {"method": "r²SCAN", "program": "dft", "energy_above_hull_meV_per_atom": 27, "magnetic_order": "none"}, "notes_on_the_results": {"notes": ["Every transition is moved up by 0.83 eV, which makes the least direct gap 7.25 eV, as in HSE06. That is also its band gap.", "The transition across r²SCAN's least direct gap, at Γ, is forbidden or nearly so: its Kane energy 2|p|²/m is under 0.01 eV. The first transition at that point whose mean Kane energy is 1 eV or more lies 0.05 eV higher.", "Direct absorption that is under 1 per μm, but can still matter in a thick piece, begins at the least direct gap of 7.25 eV.", "Some polarisation reaches 1 per μm at 7.40 eV, and at 7.94 eV all of them do, a spread of 0.54 eV. The first polarisation lies along b and the last perpendicular to the ab plane, 90° apart. In between, the strongest absorption falls back to 1.2 per μm, at 7.68 eV.", "Up to 14 eV, the mean ε₂, smoothed by 0.1 eV, has peaks of 4.1 at 9.9 eV, 3.1 at 12.3 eV and 2.6 at 13.3 eV."]}, "run_times": {"this_property": ["HSE06 single point with band energies (10 atoms, 50 k-points, bands at 5 k-points): 4 s on 16 vCPUs (AMD EPYC).", "r²SCAN single point with independent-particle optics (10 atoms, 120 k-points, 60-point k-mesh for the optics, 74 bands, k·p interpolation between the k-points): 31 s on 4 vCPUs (Intel Xeon).", "r²SCAN single point with independent-particle optics (10 atoms, 120 k-points, 1 k-point for the optics, 31 empty bands): 13 s on 4 vCPUs (Intel Xeon).", "Together these used 4.0 vCPU-minutes."]}}